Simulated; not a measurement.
{"formula": "Ca3Pd2Ga9", "space_group": "Immm", "property": "Bader charges", "method": {"name": "r²SCAN, with Bader's analysis of the density", "program": "our DFT code", "known_error": "In our tests on over 100 crystals, our DFT code's and VASP's mean charges of an element differed by 0.01 e in the median, and by about 0.3 e at most, in perchlorates, where our DFT code's match a calculation with all the electrons."}, "notes": ["Sites are numbered by element in the order of the structure's list, and are given only where an element's atoms differ by 0.05 e or more.", "A Bader charge is not an oxidation state: in a salt it's usually smaller, and in an alloy it also counts how the atoms share the space.", "Our own script averages the atoms' charges, and gives any maximum of the density on a bond between two like atoms of a non-metal or metalloid to those atoms.", "Electrons between the atoms, as in an electride, count as an atom's unless the density has a maximum there."], "values": {"mean_charges_e": {"Ca": 1.35, "Pd": -0.77, "Ga": -0.28}, "charges_of_unlike_sites_e": {"Ga1": 0.0, "Ga2": -0.23, "Ga3": -0.4}, "mean_basin_volumes_Å3": {"Ca": 13.4, "Pd": 20.8, "Ga": 19.5}}, "structure": {"cell": {"a": 4.255, "b": 9.679, "c": 12.514}, "sites": [["Ca", "2a", 0, 0, 0], ["Ca", "4i", 0, 0, 0.301], ["Pd", "4h", 0, 0.1866, 0.5], ["Ga", "2d", 0.5, 0, 0.5], ["Ga", "8l", 0, 0.2807, 0.1354], ["Ga", "8l", 0, 0.3654, 0.3419]], "relaxed_in": "r²SCAN", "starting_structure": "a calculated one from the Open Quantum Materials Database"}, "ground_state": {"method": "r²SCAN", "program": "our DFT code", "energy_above_hull_meV_per_atom": 2, "magnetic_order": "none"}, "run_times": {"this_property": ["Our DFT code, r²SCAN single point with Bader charges (14 atoms, 375 k-points): 16 s on 16 vCPUs (AMD EPYC)."]}}